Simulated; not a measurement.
{"formula": "NiPS4", "space_group": "P-1", "property": "band gap", "method": {"name": "HSE06, without phonons or spin–orbit coupling", "program": "dft", "known_error": "In our tests on 44 magnetic insulators of 3d metals, HSE06 missed the measured gap, mostly an edge of absorption, by 0.7 eV on average, and was usually too wide."}, "notes": ["Whether the gap is direct is judged in the zone of the magnetic cell, which is twice as large as the crystal's primitive cell and folds its bands.", "HSE06 can open a false gap in a magnetic chalcogenide, pnictide or intermetallic compound of V, Cr, Fe, Co or Ni that is really a metal, or make a real gap far too wide: in one of our tests three times the measured one.", "The remaining notes are on the crystal's structure and ground state.", "r²SCAN's large moments can open a gap in a chalcogenide or pnictide of Fe, Co or Ni that is really a metal, as FeSe is, though a real gap may also be over twice as wide.", "r²SCAN+rVV10 can choose the wrong magnetic order, or give one to a crystal that really has none."], "values": {"band_gap_eV": 1.6, "gap_type": "indirect", "least_direct_gap_eV": 1.64, "sizes_of_the_largest_moments_within_atomic_spheres_μB": {"Ni": 0.93}}, "structure": {"cell": {"a": 5.704, "b": 6.808, "c": 7.842, "alpha": 77.55, "beta": 84.3, "gamma": 77.12}, "sites": [["Ni", "1a", 0, 0, 0], ["Ni", "1h", 0.5, 0.5, 0.5], ["P", "2i", 0.2427, 0.7603, 0.7414], ["S", "2i", 0.0698, 0.2481, 0.1064], ["S", "2i", 0.2142, 0.782, 0.482], ["S", "2i", 0.3251, 1.0005, 0.8202], ["S", "2i", 0.4974, 0.4905, 0.7782]], "relaxed_in": "r²SCAN+rVV10", "starting_structure": "a calculated one from the Alexandria database"}, "ground_state": {"method": "r²SCAN+rVV10", "program": "dft", "energy_above_hull_meV_per_atom": 115, "band_gap_eV": 0.34, "magnetic_order": "antiferromagnetic"}, "run_times": {"this_property": ["HSE06 single point with band energies (24 atoms, 18 k-points, bands at 8 k-points, spin-polarised): 61 s on 32 vCPUs (AMD EPYC)."]}}